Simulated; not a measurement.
{"formula": "BaRu3O12", "space_group": "R3c", "property": "magnetic ground state among collinear orders", "method": {"name": "r²SCAN", "program": "dft", "known_error": "On oxides and halides that come out as metals without a U in our tests, it told rightly whether a magnet has a net moment or is an antiferromagnet in 25 of 44, and gave moments to 32 of 38 that have no magnetic order. Its competing phases and elements may have used one too. Put on one zero, their energies agreed within 0.13 meV per atom in nine of ten, but about one magnetic run in fifty ended in another state."}, "notes": ["The moments are spins alone, and a site's is that within a sphere whose radius is about 0.4 of its atom's shortest bond.", "A label such as O1 counts that element's sites, in the structure's order.", "The polarisation is averaged over about 0.1 eV.", "Without a U, r²SCAN can turn an insulating oxide or halide with moments into a metal.", "r²SCAN can give a metal moments that are too large, or that the real one lacks, and can choose the wrong order."], "caution": "Some of these results are doubtful; see the notes after them.", "values": {"magnetic_order": "ferromagnetic", "kind_of_order_is_decided_in_this_method": false, "net_moment_μB_per_formula_unit": 2.0, "magnetisation_T": 0.066, "site_moments_μB": {"Ru": 0.25, "O1": 0.08, "O3": 0.08, "O4": 0.05}, "spin_polarisation_at_fermi_level_percent": 100, "whole_band_gap_of_the_insulating_spin_eV": 3.07, "list_of_orders": [{"order": "parallel spins", "energy_meV_per_magnetic_atom": 0}, {"order": "spins opposed in none of the Ru–Ru pairs at 4.81 Å and half at 5.91 Å", "energy_meV_per_magnetic_atom": 1.9}, {"order": "spins opposed in 2/3 of the Ru–Ru pairs at 4.81 Å and 1/3 at 5.91 Å", "energy_meV_per_magnetic_atom": 3.2}, {"order": "spins opposed in 1/3 of the Ru–Ru pairs at 4.81 Å and 1/3 at 5.91 Å", "energy_meV_per_magnetic_atom": 4.1}]}, "structure": {"cell": {"a": 8.869, "c": 31.232}, "sites": [["Ba", "6a", 0, 0, 0], ["Ru", "18b", 0.01, 0.318, 0.1051], ["O", "18b", 0.0273, 0.4727, 0.8175], ["O", "18b", 0.0686, 0.2346, 0.0629], ["O", "18b", 0.0915, 0.5375, 0.0978], ["O", "18b", 0.093, 0.5397, 0.4468]], "relaxed_in": "r²SCAN", "starting_structure": "a calculated one from the Alexandria database"}, "ground_state": {"method": "r²SCAN", "program": "dft", "energy_above_hull_meV_per_atom": 123}, "notes_on_the_results": {"notes": ["By their coarse meshes of k-points, the list's energies can be several meV off.", "The magnetic order is undecided, since the lowest states are too close to rank with confidence. One of them has opposed spins and no net moment, and the values are for another.", "This is the lowest state found from 13 collinear starts. The list's distances and energies, per Ru, are from rougher runs with fewer k-points, on the structure relaxed from parallel spins. With the full k-points, and relaxed only where that promised a gain, the best other state lies 1.9 meV per Ru higher. The list leaves out further states, from +4.1 up.", "The ground state's Fermi level lies about 0.1 eV above a gap of about 2.6 eV, with 4 electrons between them for every 32 atoms. It is a half-metal, with its gap in the minority spin."]}}